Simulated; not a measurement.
{"formula": "AgTeO4", "space_group": "P-1", "property": "orbital make-up of the electronic states", "method": {"name": "r²SCAN, with Löwdin's projections of the states", "program": "our DFT code", "known_error": "In our tests on 61 crystals, our DFT code and VASP agreed within 0.05 eV on a centre and 1 point on a share nine times in ten, but another choice of orbitals often changes a share by 10 to 60% of itself, and typically moves a centre by 0.1 eV, or by 0.3 for an early metal's d and 0.7 for a metal's p."}, "notes": ["Our DFT code projects the states on free atoms' orbitals, made orthogonal by Löwdin's method, and our own script averages over energy, so counts and shares are approximate.", "A shell's centre is the mean energy of the middle 80% of its filled states, over all its element's atoms, and its marks are the means around their 10% and 90% points. Its count includes its share of the bonds, so a formally empty shell has one too.", "What a shell has below the lowest energy that is counted, as in the 2s bands of N, O and F, is left out, so its count can be short.", "Energies are from the valence-band top, and states are counted down to −12 eV, or −17 for Te 5s. A shell may have gaps between its marks, so its centre is a mean and needn't be a level. Weight in a distant band can pull a mark far out, and the centre too.", "The shares of the highest filled and the lowest empty state are means over any states that are degenerate with them. Those within 0.3 eV can differ, since a flatter band nearby can outweigh that state.", "The rest of the states lies in shells that aren't named, such as most elements' outer s, or in no orbital, as between the atoms. Most metals' empty p shells aren't projected on, so their neighbours' counts and shares take in part of that weight.", "These states are calculated without spin–orbit coupling, which would split Te 5p.", "The remaining notes are on the crystal's structure and ground state.", "r²SCAN can choose the wrong magnetic order, or give one to a crystal that really has none."], "caution": "The crystal's structure or ground state is in some doubt; see the notes after the results.", "values": {"filled_shells": {"Ag 4d": {"electrons_per_atom": 9.4, "centre_eV": -2.77, "lower_mark_eV": -4.9, "upper_mark_eV": -1.0}, "Te 5s": {"electrons_per_atom": 0.7, "centre_eV": -10.39, "lower_mark_eV": -12.0, "upper_mark_eV": -5.5}, "Te 5p": {"electrons_per_atom": 1.3, "centre_eV": -6.34, "lower_mark_eV": -9.0, "upper_mark_eV": -3.0}, "O 2p": {"electrons_per_atom": 5.0, "centre_eV": -3.22, "lower_mark_eV": -7.0, "upper_mark_eV": -0.9}}, "shares_within_0.3_eV_of_the_valence_band_top_percent": {"O 2p": 58, "Ag 4d": 34, "Te 5p": 1, "the rest": 6}, "shares_within_0.3_eV_of_the_conduction_band_bottom_percent": {"O 2p": 51, "Ag 4d": 41, "Te 5p": 1, "Te 5s": 1, "the rest": 6}, "shares_of_the_highest_filled_state_percent": {"O 2p": 61, "Ag 4d": 34, "the rest": 5}, "shares_of_the_lowest_empty_state_percent": {"O 2p": 50, "Ag 4d": 41, "Te 5p": 2, "Te 5s": 1, "the rest": 6}}, "structure": {"cell": {"a": 5.005, "b": 5.379, "c": 6.184, "alpha": 94.58, "beta": 107.43, "gamma": 90.34}, "sites": [["Ag", "2i", 0.2034, 0.7443, 0.4882], ["Te", "1a", 0, 0, 0], ["Te", "1e", 0.5, 0.5, 0], ["O", "2i", 0.0179, 0.045, 0.3102], ["O", "2i", 0.2154, 0.7048, 0.0906], ["O", "2i", 0.2832, 0.4485, 0.6929], ["O", "2i", 0.3468, 0.2023, 0.0831]], "relaxed_in": "r²SCAN", "starting_structure": "a calculated one from the Alexandria database"}, "ground_state": {"method": "r²SCAN", "program": "our DFT code", "energy_above_hull_meV_per_atom": 72, "magnetic_order": "antiferromagnetic"}, "notes_on_the_results": {"notes": ["The remaining notes are on the crystal's structure and ground state.", "The crystal's relaxation began in space group C2/c with 12 atoms in the primitive cell, and didn't keep that symmetry.", "The crystal lies 72 meV per atom above another structure of this formula, one built by analogy with a form of AgNpO₄, in space group P2_1/c.", "In r²SCAN, a gap as narrow as this crystal's is often half the real one, or less."]}, "run_times": {"this_property": ["Our DFT code, r²SCAN single point with density of states (24 atoms, 80 k-points, 640-point k-mesh for the density of states, spin-polarised): 13 min on 16 vCPUs (Intel Xeon)."]}}